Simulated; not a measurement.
{"formula": "BaAgP", "space_group": "Cmcm", "property": "effective masses", "method": {"name": "r²SCAN+rVV10 without spin–orbit coupling or phonons, as the bare bands' conductivity masses, averaged over each edge's carriers at 300 K", "program": "The DFT code and BoltzTraP2 26.3.1"}, "notes": ["A carrier's mass is the harmonic mean over directions.", "The distance to the next band is the least at one k-point, among the states within 0.1 eV of the edge.", "Coordinates of k are in the reciprocal axes of the conventional cell."], "caution": "Some of these results are doubtful; see the notes after them.", "structure": {"cell": {"a": 6.38, "b": 8.108, "c": 6.297}, "sites": [["Ba", "4c", 0, 0.3605, 0.25], ["Ag", "4a", 0, 0, 0], ["P", "4c", 0, 0.7697, 0.25]], "relaxed_in": "r²SCAN+rVV10", "starting_structure": "a calculated one from the Alexandria database"}, "values": {"electron_mass_mₑ": 0.18, "electron_masses_by_direction_mₑ": {"along c": 0.09, "along a": 0.26, "along b": 0.81}, "electron_density_of_states_mass_mₑ": 0.26, "effective_density_of_conduction_states_at_300_K_per_cm3": 3.3e+18, "conduction_bottom_at": "zone-boundary point k = (0, 1, 0)", "distance_to_the_next_conduction_band_eV": 1.22, "hole_mass_mₑ": 0.22, "hole_masses_by_direction_mₑ": {"along c": 0.1, "along a": 0.33, "along b": 1.4}, "hole_density_of_states_mass_mₑ": 0.32, "effective_density_of_valence_states_at_300_K_per_cm3": 4.6e+18, "valence_top_at": "zone-boundary point k = (0, 1, 0)", "distance_to_the_next_valence_band_eV": 1.12}, "ground_state": {"method": "r²SCAN+rVV10", "program": "dft", "energy_above_hull_meV_per_atom": 94, "magnetic_order": "none"}, "notes_on_the_results": {"notes": ["The gap of these bands, 0.32 eV, is well under HSE06's with spin–orbit coupling, 0.64, so a light band's mass is probably too light.", "The remaining notes are on the crystal's structure and ground state.", "The crystal lies 94 meV per atom above another structure of this formula, a measured one (COD 7209317) in space group P6_3/mmc.", "In r²SCAN+rVV10, a gap as narrow as this crystal's is often half the real one, or less."], "on_the_method": {"known_error": "These bands' gap is far from HSE06's, which our tests don't cover, and a light band's mass can then be off by a factor of two or more."}}, "run_times": {"this_property": ["r²SCAN+rVV10 single point with band energies, 2 runs (6 atoms, 144 k-points): 20 s (bands at 63 k-points) and 41 s (bands at 133 k-points) on 4 vCPUs (Intel Xeon).", "r²SCAN+rVV10 single point with band energies, 4 runs (6 atoms, 144 k-points): from 7 s (bands at 253 k-points) to 15 s (bands at 320 k-points) on 16 vCPUs, summing to 50 s.", "BoltzTraP2, band interpolation and Boltzmann transport (6 atoms, 2 bands, 652 irreducible k-points): 30 s on 4 vCPUs (AMD EPYC).", "Together these used 19 vCPU-minutes."]}}